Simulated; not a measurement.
{"formula": "ZnNiCrO(PO4)2", "space_group": "Pnma", "property": "relaxed structure and formation energy", "method": {"name": "r²SCAN+U (U = 2.4 eV on Ni and 1 eV on Cr)", "program": "dft", "known_error": "On oxides and halides with a U in our tests, it missed measured formation enthalpies by 0.03 eV per atom and volumes by 1% on average. Its competing phases and elements may have used any of our builds. Put on one zero, their energies agreed within 0.13 meV per atom in nine of ten, but about one magnetic run in fifty ended in another state."}, "notes": ["The hull is built from a list of measured and predicted phases of these elements, in the same method. Most of those were relaxed by a learned potential and then loosely by DFT, which in a few left the potential's cell as it was.", "The energies of the metals with a U, and of O₂, F₂ and Cl₂, each have a shift that is fitted to measured formation enthalpies.", "A label such as P1 counts that element's sites, in the structure's order.", "The formation energy is relative to hcp Zn, Ni's fitted energy, Cr's fitted energy, black P (measured enthalpies usually start from red P or else from white P, which lies higher) and O₂'s fitted energy.", "In our tests on oxides, the gap in r²SCAN with a U missed measured ones by 0.5 eV on average, and was about as often too wide as too narrow.", "r²SCAN+U can choose the wrong magnetic order, or give one to a crystal that really has none."], "caution": "Some of these results are doubtful; see the notes after them.", "structure": {"cell": {"a": 13.885, "b": 6.168, "c": 7.355}, "sites": [["Zn", "4c", 0.222, 0.25, 0.0677], ["Ni", "4a", 0, 0, 0], ["Cr", "4c", 0.1158, 0.25, 0.6456], ["P", "4c", 0.3031, 0.25, 0.6175], ["P", "4c", 0.4322, 0.25, 0.1485], ["O", "4c", 0.0135, 0.25, 0.4882], ["O", "4c", 0.0531, 0.25, 0.8478], ["O", "4c", 0.2258, 0.25, 0.4681], ["O", "4c", 0.2388, 0.25, 0.7936], ["O", "4c", 0.4757, 0.25, 0.3377], ["O", "8d", 0.1378, 0.5602, 0.6233], ["O", "8d", 0.1391, 0.536, 0.1111]], "relaxed_in": "r²SCAN+U (U = 2.4 eV on Ni and 1 eV on Cr)", "before_relaxation": {"source": "a calculated one from the Materials Project", "space_group": "Pnma", "cell": {"a": 14.111, "b": 6.252, "c": 7.419}, "sites": [["Zn", "4c", 0.2231, 0.25, 0.1121], ["Ni", "4a", 0, 0, 0], ["Cr", "4c", 0.1159, 0.25, 0.645], ["P", "4c", 0.3008, 0.25, 0.6086], ["P", "4c", 0.4335, 0.25, 0.144], ["O", "4c", 0.0104, 0.25, 0.4993], ["O", "4c", 0.0514, 0.25, 0.8472], ["O", "4c", 0.2252, 0.25, 0.4658], ["O", "4c", 0.2376, 0.25, 0.7835], ["O", "4c", 0.4797, 0.25, 0.3383], ["O", "8d", 0.1373, 0.5616, 0.6313], ["O", "8d", 0.1407, 0.5379, 0.1125]]}}, "values": {"formation_energy_eV_per_atom": -2.116, "energy_above_hull_meV_per_atom": 53, "band_gap_eV": 0.91, "gap_is_direct": true, "least_direct_gap_eV": 0.91, "density_g_per_cm3": 4.03, "volume_Å3_per_atom": 11.25, "magnetic_order": "ferrimagnetic", "kind_of_order_is_decided_in_this_method": true, "net_moment_μB_per_formula_unit": 0.0, "dimensions_of_bonding": 3, "is_polar": false, "nearest_neighbours_Å": {"P–O": 1.51, "Cr–O": 1.72, "Ni–O": 1.98, "Zn–O": 2.03}, "neighbours": {"Zn": "5 O (1 at 2.03, 2 at 2.13 and 2 at 2.31 Å) [distorted ZnO₅ square pyramid]", "Ni": "6 O (2 at 1.98, 2 at 2.04 and 2 at 2.11 Å) [NiO₆ octahedron, angles 79 to 101°]", "Cr": "6 O at 1.72 to 2.03 Å [CrO₆ octahedron, uneven bonds, angles 73 to 100°]", "P1": "4 O (1 at 1.54, 2 at 1.55 and 1 at 1.57 Å)", "P2": "4 O (1 at 1.51, 1 at 1.52 and 2 at 1.53 Å)", "O1 and O3": "1 P at 1.51 to 1.54 Å and 1 Cr at 1.83 to 2.01 Å (P–O–Cr 94 to 178°)", "O2": "1 Cr at 1.72 Å and 2 Ni at 2.04 Å", "O4": "1 P at 1.57 Å, 1 Cr at 2.03 Å and 1 Zn at 2.03 Å", "O5": "1 P at 1.52 Å and 2 Ni at 1.98 Å", "O6": "1 P at 1.53 Å, 1 Cr at 1.94 Å (P–O–Cr 130°) and 1 Zn at 2.31 Å", "O7": "1 P at 1.55 Å, 1 Ni at 2.11 Å and 1 Zn at 2.13 Å"}, "shortest_distances_of_other_pairs_Å": {"Ni–Ni": 3.08, "Ni–Cr": 3.43, "Zn–Cr": 3.44, "Zn–Ni": 3.48}, "lowest_mixture_of_other_formulas": [{"formula": "ZnNiP2O7", "space_group": "P2_1/c", "share_of_atoms": 0.786, "formation_energy_eV_per_atom": -2.194, "structure_is_from": "the Materials Project"}, {"formula": "CrO2", "space_group": "P4_2/mnm", "share_of_atoms": 0.214, "formation_energy_eV_per_atom": -2.077, "structure_is_from": "the Materials Project"}], "energy_above_that_mixture_meV_per_atom": 53}, "notes_on_the_results": {"notes": ["DFT reaches this structure both by itself and after a learned potential has taken the relaxation's first steps. No distortion of lower symmetry was looked for, except any that an order of spins or orbitals brings, so the crystal may be unstable against one.", "Through its 5 O, Zn shares an edge with 1 P, and corners with 2 Ni, 3 Cr and 3 P. Through its 6 O, Ni shares edges with 2 Ni, and corners with 2 Zn, 2 Cr and 4 P. Through its 6 O, Cr shares an edge with 1 P, and corners with 3 Zn, 2 Ni and 3 P. Through its 4 O, P1 shares an edge with 1 Cr, and corners with 3 Zn and 2 Ni. Through its 4 O, P2 shares an edge with 1 Zn, and corners with 2 Ni and 3 Cr.", "No other structure of this formula was found to lie lower.", "Occupations of the d shells' natural orbitals, out of 1 for each spin, with U = 1 eV on Cr and 2.4 eV on Ni: Ni, majority 1.00 × 3, 0.99 × 2 and minority 1.00, 0.99, 0.97, 0.16, 0.12; Cr, majority 0.97 × 2, 0.46, 0.40, 0.31 and minority 0.33, 0.27, 0.21, 0.16, 0.12.", "The electrons with a U may settle in several states, and this is the lowest that a search found in this cell.", "The band gap is direct, at Γ. Both edges of the gap belong to the spin of the negative moments."]}, "run_times": {"relaxation_and_ground_state": ["The learned potential PET-OMat, first guess at the structure, which DFT may not use (56 atoms): 13 s on 4 vCPUs (AMD EPYC).", "r²SCAN+U single point, 54 runs: from 14 s (56 atoms, 24 k-points, spin-polarised, light settings) to 4.0 min (112 atoms, 32 k-points, spin-polarised) on 16 vCPUs, summing to 46 min.", "r²SCAN+U single point, 2 runs (56 atoms, 8 k-points, spin-polarised, light settings): 14 to 22 s each on 4 vCPUs (AMD EPYC).", "r²SCAN+U search for the lowest filling of the orbitals, 3 runs (56 atoms, 4 k-points, spin-polarised, light settings): 26 s to 7.9 min each on 4 vCPUs, summing to 16 min.", "r²SCAN+U relaxation, 5 runs (spin-polarised): from 1.9 min (56 atoms, 18 k-points, 9 steps) to 7.8 min (112 atoms, 8 k-points, 8 steps) on 16 vCPUs (Intel Xeon), summing to 17 min.", "r²SCAN+U single point with band energies, 2 runs (56 atoms, 64 k-points, spin-polarised): 31 s (bands at 4 k-points) and 2.1 min (bands at 72 k-points) on 16 vCPUs.", "Together these used 19 vCPU-hours."]}}